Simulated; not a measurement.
{"formula": "FeSi2", "space_group": "Cmce", "property": "sound speeds, the Debye temperature, and rough estimates of the thermal conductivity", "method": {"name": "Christoffel's equation for sound, starting from the crystal as relaxed in rev-vdW-DF2", "program": "VASP 6.6.1", "run_in": "rev-vdW-DF2", "by_quantity": ["Debye temperature, longitudinal speed of sound, transverse speed of sound: rev-vdW-DF2, from the elastic constants"], "in_general": "The elastic constants, from strained cells in the ground state's own method, give the speeds and the Debye temperature. Cahill's model gives the conductivity of a glass, and Slack's formula a rough one for the crystal, with no scattering calculated and the anharmonicity guessed from Poisson's ratio. In our test on 51 measured crystals, with r²SCAN's elastic constants, Slack's was typically off by a factor of 2.6, either way. The ground state's own program gives the stresses. Our own scripts fit the elastic constants to them, and apply the published formulas."}, "values": {"longitudinal_sound_speed_of_a_polycrystal_in_km/s": 8.41, "shear_sound_speed_of_a_polycrystal_in_km/s": 5.07, "Debye_mean_of_the_sound_speeds_in_km/s": 5.6, "highest_sound_speed_in_any_direction_in_km/s": 8.7, "lowest_sound_speed_in_any_direction_in_km/s": 4.9, "acoustic_impedance_of_a_polycrystal_in_MRayl": 42.0, "Debye_temperature_from_the_elastic_constants_in_K": 721, "least_lattice_thermal_conductivity_at_300_K_by_Cahill's_model_in_W/(m_K)": 1.42, "lattice_thermal_conductivity_at_300_K_by_Slack's_formula_in_W/(m_K)": 23.5}, "structure": {"cell": {"a": 9.862, "b": 7.749, "c": 7.798}, "sites": [["Fe", "8d", 0.2167, 0, 0], ["Fe", "8f", 0, 0.1928, 0.1876], ["Si", "16g", 0.1265, 0.0443, 0.7273], ["Si", "16g", 0.1281, 0.2265, 0.4505]], "relaxed_in": "rev-vdW-DF2", "starting_structure": "a measured one from the Crystallography Open Database"}, "notes_on_the_results": {"notes": ["Sound, from the elastic constants by VASP's rev-vdW-DF2: in a polycrystal 8.41 km/s lengthwise and 5.07 in shear, from a bulk modulus of 182 GPa, a shear modulus of 128 GPa and a density of 4.99 g/cm³. Its acoustic impedance is 42.0 MRayl.", "The three waves' speeds in km/s are 8.15, 5.02 and 4.90 along a; 8.65, 5.19 and 5.02 along b; 8.59, 5.19 and 4.90 along c. Over all directions they range from 4.90 to 8.70.", "Debye temperature: 721 K, from a mean speed of 5.60 km/s, which is over the single crystal's directions and weights the slowest waves most.", "Cahill's model gives 1.42 W/(m K) at 300 K for the conductivity that its lattice would have as a glass, which is roughly the least that it could have.", "Slack's formula gives 24 W/(m K) at 300 K, for 24 atoms in the primitive cell and a Grüneisen parameter of 1.34, which is only guessed from Poisson's ratio, 0.21. No scattering of phonons was calculated."]}, "run_times": {"this_calculation": ["The learned potential PET-OMat, finite-difference Hessian to precondition DFT's relaxation, 6 runs (24 atoms): 16 to 18 s each on 4 vCPUs (AMD EPYC), summing to 1.7 min.", "VASP, rev-vdW-DF2 relaxation in a fixed cell for the elastic constants, 6 runs (24 atoms, 192 k-points): from 8.4 min (3 steps) to 25 min (4 steps) on 32 vCPUs (AMD EPYC), summing to 93 min.", "Together these used 50 vCPU-hours."]}}